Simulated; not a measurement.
{"material": "amorphous Zn₅₁Si₃₀W₁₉ oxide", "nominal_atomic_percent": {"O": 62.69, "Si": 11.19, "W": 7.09, "Zn": 19.03}, "how_its_cells_were_made": "The learned potential PET-MAD-S 1.6 cooled 6 melts of about 99 atoms (starting temperature 3300 to 4300 K) at 73 to 94 K/ps, with its pressure corrected to DFT's, to 45% of their starting temperature, and then to 300 K in a few ps. VASP, in r²SCAN+rVV10 without spin, then relaxed each glass's atoms and volume at 0 K. Springs kept the hot anions from pairing. So fast a quench leaves more disorder than a real glass has, and the composition may really crystallise or unmix.", "cell": "Number 6 of 6. One cell's values scatter about the glass's.", "atoms_in_the_cell": {"O": 62, "Si": 11, "W": 7, "Zn": 19}, "structure": {"method": "A learned potential's quench, last relaxed in r²SCAN+rVV10 by our DFT code.", "cubic_cell_side_angstrom": 10.961, "positions_angstrom": {"O": [[7.58, 6.75, 8.86], [0.74, 7.66, 5.39], [0.01, 0.35, 1.65], [10.86, 7.31, 10.39], [4.18, 1.13, 8.49], [3.63, 9.23, 4.43], [6.76, 0.02, 8.5], [4.96, 5.39, 7.76], [0.01, 8.17, 1.92], [1.21, 1.05, 8.22], [9.24, 10.33, 8.47], [8.53, 1.72, 7.04], [9.29, 8.16, 6.34], [5.49, 1.12, 0.19], [3.34, 9.94, 7.43], [0.03, 6.9, 7.86], [9.68, 4.93, 5.25], [2.99, 9.06, 1.69], [2.7, 5.65, 9.49], [3.47, 3.1, 10.39], [2.68, 7.11, 3.51], [8.03, 0.46, 10.91], [0.64, 9.95, 10.19], [10.04, 1.34, 9.5], [1.14, 10.18, 3.75], [10.45, 3.42, 7.46], [8.25, 1.57, 2.71], [0.09, 1.64, 3.97], [6.9, 7.25, 5.64], [1.47, 3.52, 5.34], [7.47, 9.72, 5.25], [3.01, 3.5, 7.79], [0.97, 3.92, 2.53], [9.3, 4.98, 10.07], [5.23, 0.35, 6.13], [7.39, 5.25, 0.63], [5.52, 9.48, 10.68], [2.76, 0.42, 0.05], [6.34, 10.64, 2.41], [9.92, 5.87, 1.53], [5.31, 6.83, 10.91], [5.57, 4.41, 10.06], [5.14, 7.9, 2.63], [0.45, 9.45, 7.36], [7.83, 4.54, 7.27], [5.62, 5.16, 4.3], [3.41, 3.95, 3.41], [2.68, 1.45, 3.16], [3.05, 7.33, 7.21], [9.64, 3.19, 0.63], [6.05, 2.95, 3.06], [7.86, 8.93, 0.93], [8.02, 2.93, 4.88], [1.67, 6.29, 1.02], [2.75, 1.12, 6.08], [8.42, 4.25, 2.6], [7.69, 2.65, 9.38], [8.6, 7.6, 3.78], [5.42, 8.41, 7.94], [9.51, 10.29, 3.56], [3.09, 8.37, 9.52], [4.92, 4.92, 1.7]], "Si": [[0.19, 6.86, 0.94], [3.9, 0.43, 6.97], [5.79, 5.38, 0.42], [7.67, 2.96, 3.29], [5.0, 4.2, 3.2], [3.67, 8.4, 3.03], [10.88, 0.16, 3.27], [8.96, 4.66, 0.85], [10.86, 8.02, 6.71], [8.13, 8.23, 5.23], [3.76, 8.51, 8.04]], "W": [[3.89, 4.53, 8.9], [6.76, 10.35, 0.72], [1.62, 2.8, 3.72], [0.09, 10.72, 8.72], [9.03, 3.66, 6.33], [8.18, 1.06, 8.69], [3.99, 1.4, 10.27]], "Zn": [[2.86, 0.01, 4.45], [1.5, 10.2, 1.02], [7.45, 4.65, 9.25], [9.42, 1.38, 1.06], [9.22, 5.74, 3.57], [3.96, 8.18, 0.27], [9.17, 8.8, 2.3], [6.4, 6.54, 7.29], [0.87, 8.27, 3.61], [2.48, 5.38, 2.42], [1.54, 2.51, 6.97], [1.5, 7.19, 9.19], [7.69, 0.08, 3.86], [9.49, 6.74, 9.13], [6.31, 9.94, 6.85], [2.74, 7.54, 5.44], [6.39, 7.97, 9.7], [10.08, 3.27, 9.57], [5.94, 6.94, 3.98]]}}, "density": {"method": "The volume that VASP's r²SCAN+rVV10 gave after the learned potential's quench.", "known_error": "It was 4% from the measured density (root mean square) in 45 oxide glasses and dense films.", "g_per_cm3": 4.83}, "thermal_conductivity": {"method": "Calculated by the harmonic theory of Allen and Feldman, in r²SCAN+rVV10 without spin, by our plane-wave PAW DFT code. That relaxed the cell's atoms again at its volume, to 0.003 eV/Å, and found its force constants by perturbation theory, at 500 eV and Γ. They were interpolated to 4×4×4 wavevectors, with the long-ranged forces of the Born charges. A mode's diffusivity sums its couplings to the others by the heat flux, and we gave that sum's delta function a Gaussian's standard deviation of 1.1 meV, which is four spacings of the lower half of the modes. The modes have Bose–Einstein statistics, and the structure is frozen at every temperature. Anharmonicity, the long free paths of sound waves, any electrons' heat and a film's interfaces are left out.", "known_error": "It usually reads low, and it failed its check on films. For about 55 bulk oxide glasses at room temperature, it gave a median 0.8 of the measured value, and 0.65 to 1.1 for eight in ten. About a quarter of those were measured as diffusivities, which we multiplied by our own heat capacities. For 19 oxide and nitride films the median was 0.8 too, but that range was 0.5 to 1.6, and it predicted the changes between one laboratory's films no better than assuming none. In–Zn and In–Ga–Zn oxides read 0.45 to 0.75, and no oxide of Hf or Zr could be checked. Other temperatures are nearly unchecked, and the cold values can be much lower still, as Si₃N₄'s was at 100 K.", "at_300_k_w_per_m_k": 0.578, "along_x_y_and_z_at_300_k_w_per_m_k": [0.551, 0.576, 0.608], "by_temperature_w_per_m_k": {"100 K": 0.352, "150 K": 0.446, "200 K": 0.505, "250 K": 0.547, "300 K": 0.578, "400 K": 0.62, "500 K": 0.647, "600 K": 0.663}}, "dielectric_response": {"method": "Perturbation theory in r²SCAN+rVV10 by our DFT code, on a shifted 2×2×2 mesh, with the ions' part from the harmonic modes at Γ. One soft mode can dominate that part in a cell.", "known_error": "These weren't themselves checked against measurements. In 356 oxide cells both constants were a median 2% above those of a method in VASP, whose static constant erred by about 25% against measured oxides. That one was 1.6 to 1.8 times too high for five of nine films with much La or Zr, and only 0.4 to 0.6 of the four highest measured constants, those of Nb₂O₅, SrTa₂O₆, LaLuO₃ and a bismuth borate.", "electronic_dielectric_constant": 3.2, "static_dielectric_constant": 9.72, "mean_born_charges_e": {"O": -1.8, "Si": 3.34, "W": 4.68, "Zn": 2.2}}, "run_times": ["r²SCAN+rVV10 relaxation, perturbation theory with a field and Allen–Feldman sums in our DFT code (99 atoms): 583 s on 16 vCPUs (AMD EPYC)."]}